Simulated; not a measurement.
{"formula": "BaVS3", "space_group": "P6_3/mmc", "property": "surface energy and work function", "of": {"face": "(1 0 -1 0)", "termination": "BaS, with 2 S at 0.97 Å beneath it as cut"}, "method": {"name": "r²SCAN on a slab", "program": "dft", "known_error": "In our r²SCAN tests on four faces of Fe and Ni, work functions were 0.25 to 1.0 eV too low, and Fe's mean surface energy matched measurement; other magnets' are untested."}, "notes": ["The slab was started in the crystal's magnetic order, and no other was tried at the face.", "The surface stress is rough: in our test on one face of a metal, it went from 0.8 to 1.9 N/m with the mesh and the thickness.", "The moments are sizes, for each element's outermost atoms, however deep those lie. Each is within a sphere whose radius is about 0.4 of its atom's shortest bond, so a change in that bond at the face changes the value by that alone.", "The cut breaks 20.7 Ba–S (3.35 to 3.50 Å) bonds per nm², for the two new faces together.", "The slab is bare and stoichiometric. A learned potential (PET-OMat) chose its cut and starting positions, from which r²SCAN relaxed it, with its middle held. A reconstruction may have been missed, and no other thickness was tried.", "The remaining notes are on the crystal's structure and ground state.", "A real form can lie above another if it is made at high pressure or temperature. DFT can also misrank two forms, as r²SCAN puts rutile above anatase, and hcp Co above bcc.", "Without a U, r²SCAN can turn an insulating sulfide or selenide with moments into a metal, as r²SCAN did GaV₄S₈ in our tests, though most such metals had no gap in HSE06 either.", "r²SCAN can give a metal moments that are too large, or that the real one lacks, and can choose the wrong order."], "caution": "Some of these results are doubtful; see the notes after them.", "values": {"surface_energy_J_per_m2": 0.34, "work_function_eV": 4.01, "tensile_surface_stress_averaged_over_directions_N_per_m": 0.6, "outer_atoms_move_out_from_slab_middle_A": {"S": 0.02, "Ba": -0.36}, "moment_within_spheres_of_topmost_atoms_μB": {"V": 1.13}, "their_moment_within_spheres_in_the_crystal_μB": {"V": 1.13}}, "structure": {"cell": {"a": 6.7, "c": 5.769}, "sites": [["Ba", "2c", "1/3", "2/3", 0.25], ["V", "2a", 0, 0, 0], ["S", "6h", 0.8374, 0.6748, 0.25]], "relaxed_in": "r²SCAN", "starting_structure": "a measured one from the Crystallography Open Database", "slab": {"atoms": 20, "thickness_A": 11.6, "surface_cell": {"a": 5.77, "b": 6.7, "gamma": 90.0}}}, "ground_state": {"method": "r²SCAN", "program": "dft", "energy_above_hull_meV_per_atom": 44, "magnetic_order": "ferromagnetic"}, "notes_on_the_results": {"notes": ["The atoms of so soft a crystal can stay where the learned potential left them, with forces under the limit, so the outer atoms' moves are unsure.", "The remaining notes are on the crystal's structure and ground state.", "Another structure of this formula, a measured one (COD 1008375) in space group Cmc2_1, lies 29 meV per atom below the crystal.", "The V ions lie on a symmetry axis and, by a rough count from the net moment, may have their d level partly filled. Uniform strains that split it led to no clearly lower state, but no run started from a Jahn–Teller distortion that alternates from ion to ion. So r²SCAN could have missed a gap that needs such a distortion, or an order of the orbitals or charges."]}, "run_times": {"this_property": ["The learned potential PET-OMat, first guess at the structure, which DFT may not use (10 atoms): 12 s on 4 vCPUs (AMD EPYC).", "The learned potential PET-OMat, screening and relaxations of candidate slabs, 3 runs (at most 96 atoms): from 36 s (1 face) to 5.0 min (12 faces) on 16 vCPUs (AMD EPYC), summing to 7.2 min.", "r²SCAN relaxation in a fixed cell, 3 runs (spin-polarised, cell with vacuum): from 33 s (20 atoms, 42 k-points, 5 steps) to 2.2 min (30 atoms, 30 k-points, 6 steps) on 16 vCPUs (AMD EPYC), summing to 4.2 min.", "r²SCAN single point, 6 runs (spin-polarised): from 32 s (20 atoms, 90 k-points, cell with vacuum) to 6.6 min (10 atoms, 1,008 k-points) on 16 vCPUs, summing to 14 min.", "r²SCAN single point with band energies (30 atoms, 63 k-points, bands at 20 k-points, spin-polarised, cell with vacuum): 2.8 min on 16 vCPUs (AMD EPYC).", "Together these used 7.7 vCPU-hours.", "These runs were for 3 cuts of its faces together."]}}